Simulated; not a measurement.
{"fragment": "Mo((CH3)3CN)2(HN(CH3)2)N", "formula": "MoC10H25N4", "face": "β-Mo₂N(001)", "about": "Part of a network of reactions for the thermal atomic layer deposition of Mo2N on itself. The slab was cut from the crystal at rev-vdW-DF2's lattice (a = 4.244, c = 7.987 Å), and is 10.3 Å thick, with its lowest 67% of atoms held and Mo and N outermost. In rev-vdW-DF2 it had the lowest surface energy of 12 endings with the film's own formula, of 8 low-index faces that aren't polar, each in its smallest cell. In rev-vdW-DF2's tests of this slab with Cl, CO and an adatom, a finer k-mesh than the energies' moved an energy of adsorption by up to 0.03 eV (1.3%), a wider cell (where the site was the same) by 0.01 eV (0.4%), and more held layers by 0.01 eV (0.6%), where the percentages are of those energies' mean size. In rev-vdW-DF2 3.5% of the bulk crystal's phonon modes are imaginary, down to 125i cm⁻¹, so it may distort, though this slab didn't. By that functional's static energies this ending would take up more N wherever the film is stable, so a lone fragment here binds to a face that would probably be partly covered. Vibrations are taken on a rigid slab, so by the reduced mass the stretch of a bond to one of its N, other than H's, can be a quarter or more too low. The film is taken to be this form of the crystal, though it may grow in another, or be amorphous.", "method": "Plane-wave PAW DFT. rev-vdW-DF2 made the structures and vibrations, from starts that learned potentials proposed, and r²SCAN+rVV10, optB88-vdW and RPBE are single points on those structures. optB88-vdW is close kin to rev-vdW-DF2, so their agreement shows little, and RPBE has no dispersion, so it binds large fragments too weakly. A star marks what is adsorbed. Each fragment is alone in its cell on a clean face, where a film that grows is crowded and rough. Energies are electronic, with no zero-point energy unless they say so. The slab is Mo108N54, with its lowest 108 atoms held, in a cell of 1.62 nm² by 27.5 Å, with a dipole correction. Its k-mesh is 2×2 shifted for structures and 2×2 shifted for energies, which are extrapolated from a Gaussian smearing of 0.2 eV. Each energy had a search for lower electronic states. rev-vdW-DF2's also tested for a magnet, and the other methods have spin only where it found one. Free molecules and solids were relaxed in rev-vdW-DF2 too, in cells and meshes of their own, and each method has one cutoff for them and the slab. Atoms count as bonded within 1.22 times the sum of their covalent radii plus 0.1 Å, and hollows of different stacking aren't told apart. Wavenumbers are with the slab held still, so by the reduced mass the stretch of a bond to one of its atoms is too low, by up to about half where that atom is much the lighter.", "search": "The learned potential PET-MAD relaxed 112 starts, which were made by docking it at random sites. It then tried 96 changes to the lowest. Another learned potential relaxed 144 more starts. DFT relaxed 4 of the proposed structures.", "known_errors": ["Against 9 binding energies of H, O and small molecules on Ru, Rh and Ir, derived from measurements, the mean absolute error was 0.33 eV (29% of the mean size) in rev-vdW-DF2, 0.49 (43%) in r²SCAN+rVV10, 0.33 (29%) in optB88-vdW and 0.29 (25%) in RPBE. In rev-vdW-DF2, all of them were too strong. RPBE's error is mostly that of NH₃ and two alkanes, which it binds too weakly or not at all. In rev-vdW-DF2, 7 differences between them of over 0.2 eV (0.61 on average) were 25% off, and 100% had the right sign. So rev-vdW-DF2 missed our pass mark (0.2 eV and 25%, with differences under 50% off and 85% right in sign). Trends between faces are barely tested. No measured case had a halogen, a precursor or a large ligand, or was on Mo or a compound.", "In all 26 whole reactions that were checked against tabulated enthalpies (of metal halides, carbonyls and RuO₄), all four methods put the way from the gaseous precursor to the film too far uphill, by a mean 1.6 to 1.9 eV a molecule (47% to 57% of the mean size). Their spread doesn't show this error, and how it's shared among the steps is unknown.", "A random 75 early fragments were searched again, about three times as hard and from another seed. In rev-vdW-DF2 that found a state over 0.1 eV lower (3% of a mean formation energy) in 6 of them, by at most 0.8 eV. The larger ones among them had had about 50 to 65 starts on PET-MAD, where later ones have 112."], "first_starts_that_became_something_else_on_PET-MAD": {"Mo((CH3)3CN)2N* + HN(CH3)2*": 24, "Mo((CH3)3CN)2(HN(CH3)2)* + N*": 4}, "formation_energy_eV": {"reaction": "Mo(solid) + 10 CH4(g) + 4 NH3(g) → Mo((CH3)3CN)2(HN(CH3)2)N* + 13.5 H2(g)", "rev-vdW-DF2": 4.6, "r²SCAN+rVV10": 5.25, "optB88-vdW": 4.12, "RPBE": 10.03, "range": "5.91 eV, 98% of their mean size (1.13 eV without RPBE)", "signs": "agree"}, "in_rev-vdW-DF2": {"bonded": "Mo to 4 Mo; H to 1 Mo; N to 1 Mo (×2); N to 2 Mo", "bonds_to_the_slab_Å": {"Mo1–Mo(s)": [2.7, 2.79, 3.31, 3.38], "H9–Mo(s)": [2.17], "N15–Mo(s)": [2.06], "N29–Mo(s)": [2.07], "N40–Mo(s)": [2.05, 2.06]}, "own_bonds_Å": {"C2–C6": 1.54, "C6–C7": 1.54, "C6–C11": 1.53, "Mo1–N15": 1.94, "C6–N15": 1.47, "C16–C20": 1.53, "C20–C21": 1.54, "C20–C25": 1.54, "Mo1–N29": 1.92, "C20–N29": 1.47, "Mo1–N34": 2.39, "C30–N34": 1.48, "N34–C36": 1.48, "Mo1–N40": 1.85}, "bader_charge_e": -1.32, "bader_charges_e": {"Mo1": 1.62, "C2": 0.02, "C6": 0.38, "C7": -0.02, "C11": 0.01, "N15": -1.16, "C16": 0.01, "C20": 0.39, "C21": -0.03, "C25": 0.02, "N29": -1.16, "C30": 0.29, "N34": -0.98, "C36": 0.3, "N40": -1.2}, "work_function_eV": {"clean": 4.16, "with_it": 2.93}, "d_band_centre_of_the_bonded_atoms_when_clean_eV": -0.3, "largest_move_of_a_slab_atom_Å": 0.22, "wavenumbers_cm-1": "45 53 67 78 84 87 106 114 126 136 142 149 178 185 195 209 211 232 236 239 248 257 270 283 291 302 320 329 355 358 369 381 394 401 421 438 472 486 498 510 608 613 747 771 774 861 866 868 884 885 912 918 940 964 969 972 980 992 1003 1005 1037 1096 1133 1141 1178 1180 1186 1191 1193 1226 1275 1278 1310 1311 1339 1343 1381 1383 1399 1401 1409 1412 1416 1419 1422 1431 1433 1436 1441 1445 1447 1451 1456 1469 1487 2765 2766 2832 2837 2913 2916 2934 2939 2951 2953 2955 2957 2990 2997 2997 3000 3002 3005 3008 3009 3015 3020 3046 3051 3358", "poses_and_their_eV_above_it_on_the_structures_mesh": [["Mo to 4 Mo; H to 1 Mo; N to 1 Mo (×2); N to 2 Mo", 0.0], ["Mo to 4 Mo; H to 1 Mo; N to 1 Mo (×3)", 0.05], ["Mo to 4 Mo and 1 N; H to 1 Mo; N to 1 Mo (×2); N to 2 Mo", 0.14], ["Mo to 4 Mo and 1 N; N to 1 Mo (×2); H to 1 Mo; N to 2 Mo", 0.18]], "structure_Å": "Mo1 0.00 0.00 1.99; C2 0.08 2.51 4.35; H3 0.31 3.35 5.02; H4 0.91 1.79 4.41; H5 -0.84 2.04 4.73; C6 -0.11 3.01 2.91; C7 1.18 3.76 2.53; H8 1.48 4.51 3.28; H9 0.97 4.37 1.61; H10 2.01 3.06 2.36; C11 -1.31 3.97 2.88; H12 -2.24 3.45 3.16; H13 -1.43 4.38 1.86; H14 -1.17 4.83 3.56; N15 -0.33 1.91 1.97; C16 3.86 0.52 3.00; H17 4.33 0.70 2.01; H18 3.31 1.42 3.30; H19 4.69 0.35 3.71; C20 2.92 -0.69 2.91; C21 3.72 -1.95 2.55; H22 4.39 -1.71 1.68; H23 3.04 -2.80 2.33; H24 4.41 -2.27 3.35; C25 2.29 -0.94 4.30; H26 3.07 -1.07 5.06; H27 1.68 -1.85 4.27; H28 1.66 -0.09 4.60; N29 1.87 -0.45 1.92; C30 -2.61 0.09 3.82; H31 -2.55 1.17 3.61; H32 -3.09 -0.39 2.95; H33 -3.22 -0.09 4.72; N34 -1.25 -0.48 3.97; H35 -0.80 -0.03 4.77; C36 -1.35 -1.93 4.24; H37 -1.79 -2.42 3.35; H38 -1.99 -2.13 5.11; H39 -0.36 -2.35 4.41; N40 -1.21 -1.16 1.22; Mo(s) 1.74 -0.42 -0.14; Mo(s) -2.45 -0.51 -0.27; Mo(s) -0.43 1.68 -0.08; Mo(s) -0.43 -2.44 -0.20; Mo(s) 1.70 3.80 -0.35"}, "doubts": ["Some of these results are doubtful; see the notes after them."], "notes_on_the_results": {"doubts": ["It had the program's warning on its electronic state: density in vacuum."]}, "run_times": ["a search for a fragment's poses with the learned potential PET-MAD (202 atoms): 2,592 s on 16 vCPUs (AMD EPYC).", "relaxations with a learned potential, and not DFT (202 atoms): 53 s on one shared H100.", "rev-vdW-DF2 relaxation of a slab, 5 runs (162 to 202 atoms): 446 to 1,139 s each on 16 vCPUs (AMD EPYC, Intel Xeon).", "rev-vdW-DF2 single point on a slab, with a search for lower electronic states, 4 runs (162 to 202 atoms): 73 to 825 s each on 16 vCPUs (AMD EPYC, Intel Xeon).", "r²SCAN+rVV10 single point on a slab, with a search for lower electronic states, 2 runs (162 to 202 atoms): 229 to 291 s each on 16 vCPUs (AMD EPYC).", "optB88-vdW single point on a slab, with a search for lower electronic states, 2 runs (162 to 202 atoms): 88 to 385 s each on 16 vCPUs (Intel Xeon).", "RPBE single point on a slab, with a search for lower electronic states, 2 runs (162 to 202 atoms): 68 to 103 s each on 16 vCPUs (AMD EPYC).", "rev-vdW-DF2 force constants of an adsorbate by finite differences in the DFT code, 7 runs (202 atoms): 1,930 to 3,517 s each on 16 vCPUs (AMD EPYC, Intel Xeon)."]}